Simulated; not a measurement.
{"step": "Al(CH3CH(CH2)CH3)3* + TiI4* → Al(CH3CH(CH2)CH3)3I* + TiI3*", "abbreviations": {"CH3CH(CH2)CH3": "isobutyl, C4H9"}, "face": "γ-TiAl(110)", "about": "Part of a network of reactions for the thermal atomic layer deposition of TiAl on itself. The slab was cut from the crystal at rev-vdW-DF2's lattice (a = 2.808, c = 4.064 Å), and is 8.4 Å thick, with its lowest 57% of atoms held and Al outermost. Its indices are those of the usual four-atom cell, whose a is √2 times that one. In rev-vdW-DF2 it had the lowest surface energy, by only 1 to 3%, of 8 endings of 5 low-index faces that aren't polar, each in its smallest cell, at chemical potentials midway between those of the film's equilibria with its two neighbouring solids. In rev-vdW-DF2's tests of this slab with Cl, CO and an adatom, a finer k-mesh than the energies' moved an energy of adsorption by up to 0.02 eV (1.3%), a wider cell (where the site was the same) by 0.02 eV (1.4%), and more held layers by 0.09 eV (6.0%), where the percentages are of those energies' mean size. The film is taken to be this form of the crystal, though it may grow in another, or be amorphous. The clean slab has no moment in rev-vdW-DF2, but r²SCAN+rVV10 has a magnetic state that is 5 meV an atom lower, which isn't used.", "method": "Plane-wave PAW DFT in our DFT code. rev-vdW-DF2 made the structures and vibrations, from starts that learned potentials proposed, and r²SCAN+rVV10, optB88-vdW and RPBE are single points on those structures. optB88-vdW is close kin to rev-vdW-DF2, so their agreement shows little, and RPBE has no dispersion, so it binds large fragments too weakly. A star marks what is adsorbed. Each fragment is alone in its cell on a clean face, where a film that grows is crowded and rough. Energies are electronic, with no zero-point energy unless they say so. The slab is Al64Ti48, with its lowest 64 atoms held, in a cell of 1.83 nm² by 30 Å, with a dipole correction. Its k-mesh is 2×2 shifted for structures and 2×2 shifted for energies, which are extrapolated from a Gaussian smearing of 0.2 eV. Each energy had a search for lower electronic states. rev-vdW-DF2's also tested for a magnet, and the other methods have spin only where it found one. Wavenumbers are with the slab held still, so by the reduced mass the stretch of a bond to one of its atoms is too low, by up to about half where that atom is much the lighter. Reactants and products are each at their lowest found, and apart, from runs that aren't among those timed here. For a metal complex that any cycle doses, a whole silane, H2, O2, O3 and N2O, that is only among the forms in which it lands from the gas. Atoms count as bonded within 1.22 times the sum of their covalent radii plus 0.1 Å, and hollows of different stacking aren't told apart.", "search": "The learned potential PET-MAD began 36 scans and 80 guesses with the bonds half made, and refined the lowest. Another learned potential climbed from 32 copies of the lowest tops. DFT tried 1 of the lowest paths, and a lower one may exist. Moves between sites and conformers are taken to be faster than the step. One calculator jumped between all these structures, which is the likely cause of any warning on its trajectory's energy.", "known_errors": ["Against 15 barriers of small molecules on Ru, Rh, Ir and NiAl, derived from measurements (three are those of functionals that match molecular beams, one of them RPBE), the mean absolute error was 0.41 eV (46% of the mean size) in rev-vdW-DF2, 0.50 (55%) in r²SCAN+rVV10, 0.35 (39%) in optB88-vdW and 0.16 (18%) in RPBE. On average rev-vdW-DF2 put the 7 from the gas 0.56 eV (77%) too low, the 5 splittings on the surface 0.29 eV (31%) too low and the 3 recombinations 0.28 eV (22%) too high. In rev-vdW-DF2, 29 differences between them of over 0.2 eV (0.87 on average) were 58% off, and 86% had the right sign. So rev-vdW-DF2 missed our pass mark (0.2 eV and 25%, with differences under 50% off and 85% right in sign). RPBE met it. Trends between faces are barely tested. No measured case had a halogen, a precursor or a large ligand, or was on Mo or a silicide.", "In all 26 whole reactions that were checked against tabulated enthalpies (of metal halides, carbonyls and RuO₄), all four methods put the way from the gaseous precursor to the film too far uphill, by a mean 1.6 to 1.9 eV a molecule (47% to 57% of the mean size). Their spread doesn't show this error, and how it's shared among the steps is unknown.", "A random 162 steps were searched again on PET-MAD alone, about three times as hard and from another seed. In rev-vdW-DF2 its top was over 0.1 eV lower (about 14% of a typical barrier) in 24, and that much higher in 11. Only 10 of the lower ones were converged saddles that lead to the products, and those were at most 0.5 eV lower.", "As a test of the program alone, VASP made r²SCAN+rVV10 single points on the same structures for 1099 steps of smaller fragments without spin. Its barriers differed from our DFT code's by a mean 0.004 eV (0.6% of their mean size), and by at most 0.03."], "outcome": "On the lowest proposed path DFT couldn't converge this step's saddle, so the barrier is only an estimate, which may be too high or too low. The top is no stationary point: DFT relaxed it with its reacting coordinates held where PET-MAD's path was highest, and with springs on any other bond within the adsorbate that was about to part. Its distances from the slab were held too, as a first relaxation slid away from that point or was otherwise unsound. ", "reaction_energy_eV": {"rev-vdW-DF2": -1.48, "r²SCAN+rVV10": -1.5, "optB88-vdW": -1.47, "RPBE": -1.39, "range": "0.11 eV, 8% of their mean size (0.03 eV without RPBE)", "signs": "agree"}, "in_rev-vdW-DF2": {"apart": {"Al(CH3CH(CH2)CH3)3*": "Al to 2 Al and 1 Ti; C to 1 Al (×2)", "TiI4*": "I to 1 Al (×3)", "Al(CH3CH(CH2)CH3)3I*": "I to 1 Al", "TiI3*": "Ti to 4 Al and 1 Ti; I to 1 Al (×3)"}, "at_the_top": {"bonds_to_the_slab_Å": {"Ti41–Ti(s)": [2.71], "Ti41–Al(s)": [2.83, 2.9, 2.93, 2.97], "I42–Al(s)": [2.79, 2.83], "I42–Ti(s)": [3.32], "I43–Al(s)": [2.92], "I44–Al(s)": [2.87], "I45–Al(s)": [2.79]}, "own_bonds_Å": {"Al1–C2": 2.01, "C2–C5": 1.55, "C5–C7": 1.53, "C5–C11": 1.53, "Al1–C15": 2.03, "C15–C18": 1.55, "C18–C20": 1.53, "C18–C24": 1.53, "Al1–C28": 2.0, "C28–C31": 1.54, "C31–C33": 1.53, "C31–C37": 1.53, "Al1–I42": 3.15, "Ti41–I43": 2.72, "Ti41–I44": 2.78, "Ti41–I45": 2.81}, "bader_charge_e": -1.65, "bader_charges_e": {"Al1": 2.15, "C2": -0.7, "C5": 0.08, "C7": 0.02, "C11": 0.02, "C15": -0.65, "C18": 0.08, "C20": 0.03, "C24": 0.01, "C28": -0.67, "C31": 0.09, "C33": 0.01, "C37": 0.02, "Ti41": 1.04, "I42": -0.69, "I43": -0.58, "I44": -0.6, "I45": -0.61}, "work_function_eV": {"clean": 4.27, "with_it": 4.34}, "d_band_centre_of_the_bonded_atoms_when_clean_eV": 1.13, "moment_of_the_cell_μB": 0.34, "largest_move_of_a_slab_atom_Å": 0.14, "wavenumbers_cm-1": "28i 18 25 28 33 39 43 47 49 56 59 60 62 66 70 78 78 80 84 89 90 94 102 110 121 134 177 180 184 202 208 233 239 241 250 263 270 281 291 299 332 348 367 387 395 406 415 424 541 576 619 638 681 702 799 803 809 889 896 901 914 922 929 935 938 940 990 997 1009 1019 1040 1052 1133 1136 1142 1145 1154 1160 1186 1188 1205 1289 1292 1293 1297 1304 1306 1339 1340 1346 1359 1362 1364 1380 1384 1386 1424 1428 1430 1434 1436 1437 1444 1446 1447 1452 1453 1455 2655 2854 2861 2865 2887 2892 2897 2904 2913 2914 2920 2927 2930 2932 2940 2959 2967 2980 2981 2983 2989 2993 2995 2998 3001 3001 3016"}}, "notes": ["TiI4* is taken as it lands from the gas, with no full bond from its Ti to the slab. A form with one may be much lower, and may be the one in which it lands on another face.", "Whatever has over nine atoms other than H is in a wider cell than the rest. Each energy is taken against its own cell's clean slab.", "In rev-vdW-DF2, r²SCAN+rVV10, optB88-vdW, RPBE the top lies below the reactants or the products, so the barrier is only the rise to the higher of those."], "doubts": ["Some of these results are doubtful; see the notes after them."], "notes_on_the_results": {"doubts": ["TiI4* has a moment, but r²SCAN+rVV10 would make the whole slab a magnet. So that method ran without spin, and its energy includes rev-vdW-DF2's change with spin, of -0.06 eV.", "TiI4* has a moment in RPBE that differs from rev-vdW-DF2's by over 2 μB, so that energy may include the slab's own magnetism.", "The top has a moment, but r²SCAN+rVV10 would make the whole slab a magnet. So that method ran without spin, and its energy includes rev-vdW-DF2's change with spin, of -0.01 eV.", "The top has a moment in RPBE that differs from rev-vdW-DF2's by over 2 μB, so that energy may include the slab's own magnetism.", "The top had the program's warning on its electronic state: unconfirmed state.", "The minimum just before the top, with the reactants side by side, lies 1.70 eV below them apart, so the barrier from there is that much higher."]}, "run_times": ["a search for a fragment's poses with the learned potential PET-MAD (152 atoms): 2,538 s on 16 vCPUs (AMD EPYC).", "a search for a step's saddles with the learned potential PET-MAD (157 atoms): 10,743 s on 16 vCPUs (Intel Xeon).", "rev-vdW-DF2 search for a saddle and its ends in our DFT code, with the learned potential PET-MAD choosing the steps (157 atoms): 21,995 s on 16 vCPUs (Intel Xeon).", "rev-vdW-DF2 relaxation of a slab in our DFT code (112 atoms): 58 s on 16 vCPUs (AMD EPYC).", "rev-vdW-DF2 single point on a slab in our DFT code, with a search for lower electronic states, 4 runs (112 to 157 atoms): 33 to 612 s each on 16 vCPUs (AMD EPYC, Intel Xeon).", "r²SCAN+rVV10 single point on a slab in our DFT code, with a search for lower electronic states, 2 runs (112 to 157 atoms): 129 to 379 s each on 16 vCPUs (AMD EPYC, Intel Xeon).", "optB88-vdW single point on a slab in our DFT code, with a search for lower electronic states, 2 runs (112 to 157 atoms): 51 to 2,823 s each on 16 vCPUs (AMD EPYC, Intel Xeon).", "RPBE single point on a slab in our DFT code, with a search for lower electronic states, 2 runs (112 to 157 atoms): 94 to 2,913 s each on 16 vCPUs (Intel Xeon).", "searches for saddles and their ends with a learned potential, and not DFT (157 atoms): 27 s on one shared H100.", "rev-vdW-DF2 relaxation of a held top in our DFT code, with the learned potential PET-MAD choosing the steps (157 atoms): 1,337 s on 16 vCPUs (Intel Xeon).", "rev-vdW-DF2 force constants of an adsorbate by finite differences in our DFT code, 8 runs (157 atoms): 2,344 to 7,280 s each on 16 vCPUs (AMD EPYC, Intel Xeon)."]}